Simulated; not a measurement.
{"formula": "Y2SiO4(CO3)", "space_group": "P-1", "property": "surface energy and band edges", "of": {"face": "(0 1 0)", "termination": "O (out of OC), with C (out of OC) at 1.21 Å and O at 1.58 Å beneath it as cut"}, "method": {"name": "r²SCAN on a slab, with HSE06 for the band edges that are marked so", "program": "dft", "known_error": "In our tests on ten faces, ionisation energies were on average 0.4 eV off in HSE06 and 0.8 in r²SCAN, and up to 1.1 and 1.7 too low (MgO), and seven faces' affinities 0.3 and 0.4 eV off on average, and up to 0.9 and 1.2; the surface energy is untested."}, "notes": ["The band edges are the crystal's own, and leave out the face's states in the gap.", "The cut isn't flat, but goes round some atoms.", "The cut breaks 15.6 Y–O (2.25 to 2.38 Å) bonds per nm², for the two new faces together.", "The slab is bare and stoichiometric. A learned potential (PET-OMat) chose its cut and starting positions, from which r²SCAN relaxed it, with its middle held. A reconstruction may have been missed.", "The remaining notes are on the crystal's structure and ground state.", "The gap in r²SCAN is typically 20 to 30% too narrow, by our tests."], "caution": "Some of these results are doubtful; see the notes after them.", "values": {"surface_energy_J_per_m2": 1.12, "ionisation_energy_eV": 7.93, "electron_affinity_eV": 2.36, "ionisation_energy_hse06_eV": 8.84, "electron_affinity_hse06_eV": 1.96, "gap_at_face_eV": 4.33, "filled_surface_states_above_valence_top_eV": 0.87, "empty_surface_states_below_conduction_bottom_eV": 0.38, "tensile_surface_stress_averaged_over_directions_N_per_m": 2.4, "outer_atoms_move_out_from_slab_middle_A": {"O": -0.19}}, "structure": {"cell": {"a": 6.464, "b": 6.579, "c": 6.654, "alpha": 95.62, "beta": 116.35, "gamma": 92.57}, "sites": [["Y", "2i", 0.2437, 0.3317, 0.3113], ["Y", "2i", 0.2489, 0.0858, 0.7983], ["Si", "2i", 0.2365, 0.842, 0.2587], ["C", "2i", 0.3054, 0.5891, 0.7666], ["O", "2i", 0.0204, 0.2483, 0.9377], ["O", "2i", 0.1567, 0.7159, 0.75], ["O", "2i", 0.1679, 0.0161, 0.4114], ["O", "2i", 0.2348, 0.4031, 0.6653], ["O", "2i", 0.3727, 0.6679, 0.4072], ["O", "2i", 0.3862, 0.9667, 0.1591], ["O", "2i", 0.4774, 0.3538, 0.122]], "relaxed_in": "r²SCAN", "starting_structure": "a measured one from the Crystallography Open Database", "slab": {"atoms": 66, "thickness_A": 19.5, "surface_cell": {"a": 6.46, "b": 6.65, "gamma": 63.6}}}, "ground_state": {"method": "r²SCAN", "program": "dft", "energy_above_hull_meV_per_atom": 0, "magnetic_order": "none"}, "notes_on_the_results": {"notes": ["Relaxing moves O atoms by up to 1.4 Å, so the values are of a face that has rearranged, and may no longer end as it was cut."]}, "run_times": {"this_property": ["The learned potential PET-OMat, first guess at the structure, which DFT may not use (22 atoms): 10 s on 4 vCPUs (AMD EPYC).", "The learned potential PET-OMat, screening and relaxations of candidate slabs, 3 runs (at most 128 atoms): from 3.5 min (1 face) to 13 min (13 faces) on 16 vCPUs, summing to 20 min.", "r²SCAN relaxation in a fixed cell, 6 runs (9 k-points, cell with vacuum): from 23 s (44 atoms, 7 steps) to 46 s (44 atoms, 12 steps) on 16 vCPUs (AMD EPYC), summing to 3.2 min.", "r²SCAN single point, 9 runs: from 7 s (22 atoms, 80 k-points) to 27 s (66 atoms, 16 k-points, cell with vacuum) on 16 vCPUs (AMD EPYC), summing to 2.9 min.", "r²SCAN single point, 3 runs (44 atoms, 4 k-points, cell with vacuum): 26 to 28 s each on 4 vCPUs (AMD EPYC), summing to 81 s.", "r²SCAN single point with band energies, 3 runs (66 atoms, 16 k-points, bands at 20 k-points, cell with vacuum): 42 to 44 s each on 16 vCPUs (AMD EPYC), summing to 2.2 min.", "r²SCAN single point with band energies, 2 runs (22 atoms, bands at 1 k-point): 11 s (3×3×3 k-mesh) and 12 s (36 k-points) on 4 vCPUs (AMD EPYC).", "HSE06 single point with band energies (22 atoms, 3×3×3 k-mesh, bands at 5 k-points): 33 s on 16 vCPUs (AMD EPYC).", "HSE06 single point, 3 runs (44 atoms, 4 k-points, cell with vacuum): 5.0 to 7.3 min each on 16 vCPUs (AMD EPYC), summing to 17 min.", "Together these used 12 vCPU-hours.", "These runs were for 3 cuts of its faces together."]}}